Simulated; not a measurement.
{"formula": "CeInCl4", "space_group": "C2/c", "property": "magnetic ground state among collinear orders", "method": {"name": "r²SCAN+U (U = 1 eV on Ce)", "program": "dft", "known_error": "On oxides and halides of Ce and uranium we have tested it on only two measured magnets, which are too few to give its error."}, "notes": ["The moments are spins alone, and a site's is that within a sphere whose radius is about 0.4 of its atom's shortest bond.", "The electrons with a U may settle in several states, and this is the lowest that a search found in this cell. The moment on Ce is the spin alone, without the orbital moment, which opposes the spin and is usually larger.", "In our tests on UO₂, CeO₂ and CeF₃, the gap in r²SCAN+U was about 1 to 3 eV too narrow (against the measured gaps in Chen and Kaltsoyannis, J. Phys. Chem. C 126, 11426, 2022; Lukens et al., Chemical Science, 2023; and Itoh et al., Journal of Luminescence, 2009)."], "caution": "Some of these results are doubtful; see the notes after them.", "structure": {"cell": {"a": 16.633, "b": 6.813, "c": 7.367, "beta": 107.57}, "sites": [["Ce", "4c", 0.25, 0.25, 0], ["In", "4e", 0, 0.2371, 0.25], ["Cl", "8f", 0.0963, 0.0892, 0.9689], ["Cl", "8f", 0.1882, 0.417, 0.6376]], "relaxed_in": "r²SCAN+U (U = 1 eV on Ce)", "starting_structure": "a calculated one from the Alexandria database"}, "values": {"magnetic_order": "antiferromagnetic", "kind_of_order_is_decided_in_this_method": false, "net_moment_μB_per_formula_unit": 0.0, "site_moments_μB": {"Ce": [0.99, -0.99]}, "list_of_orders": [{"order": "spins opposed in all of the Ce–Ce pairs at 5.02 Å and none at 8.01 Å", "energy_meV_per_magnetic_atom": -0.2}, {"order": "the ground state's order (spins opposed in all of the Ce–Ce pairs at 5.02 Å and all at 8.01 Å)", "energy_meV_per_magnetic_atom": -0.2}, {"order": "spins opposed in half of the Ce–Ce pairs at 5.02 Å and none at 8.01 Å", "energy_meV_per_magnetic_atom": -0.1}, {"order": "spins opposed in half of the Ce–Ce pairs at 5.02 Å and all at 8.01 Å", "energy_meV_per_magnetic_atom": -0.1}, {"order": "parallel spins", "energy_meV_per_magnetic_atom": 0}]}, "ground_state": {"method": "r²SCAN+U", "program": "dft", "energy_above_hull_meV_per_atom": 50}, "notes_on_the_results": {"notes": ["By their coarse meshes of k-points, the list's energies can be several meV off.", "The lowest orders that were compared lie within 1 meV per magnetic atom of each other, so in this method the crystal would order only below about 10 K, if at all, unless other pairs of spins couple more strongly.", "The magnetic order is undecided, since the lowest states are too close to rank with confidence. One of them has a net moment of 1.0 μB per formula unit, and the values are for another. Spins are opposed in all of the Ce–Ce pairs at 5.02 Å and in none at 6.81 Å. The spins form alternating (001) layers, 3.5 Å apart.", "This is the lowest state found from nine collinear starts. The list's distances and energies, per Ce, are from rougher runs with fewer k-points, on the structure relaxed from parallel spins. With the full k-points, and relaxed only where that promised a gain, this state lies 0.2 meV per Ce below parallel spins. Relaxing this order promised next to no gain, so its structure is the one to which the parallel start relaxed. The gap depends on the order: in r²SCAN+U and on the same k-points, another state, with a net moment of 1.0 μB per formula unit, has a gap that is 0.08 eV narrower. The list leaves out further states, from −0.1 up."]}}